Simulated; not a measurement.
{"formula": "YCd3", "space_group": "Fm-3m", "property": "optical response and colour of a metal", "method": {"name": "r²SCAN", "program": "dft", "known_error": "In our tests on 21 metals, its reflectance near 633 nm missed the measured one by 4 percentage points in the median, but by 19 to 28 in copper, TiN and AuAl₂, and in an earlier test by 38 in VN."}, "notes": ["The spectrum is that of independent particles, without local fields or spin–orbit coupling. The free electrons' damping isn't calculated, but taken as 0.1 eV. The transitions between bands are smeared by 0.1 eV, and their lifetimes, which would smooth peaks and dips, are left out.", "A reflectance is a flat surface's at normal incidence, and the colour is that of its mirror reflection in daylight. They and ε are means over polarisations. The film is free-standing and has that mean ε, and the sunlight is AM1.5G. The sphere is far smaller than the wavelength, and a value for a range is a mean over photon energy. The dip is the lowest clear local minimum from 390 to 750 nm, and its place is only rough.", "The lowest plasmon is taken as the first energy at which ε₁ rises through zero with an ε₂ under 2, or under 5 if that zero is sharp. The strongest peak of energy loss can lie far higher. Over 8 eV ε₁ often grazes zero, so the plasmon can be many eV wide, and another zero could have counted. Its energy hasn't been tested against measurement.", "The remaining notes are on the crystal's structure and ground state.", "A real form can lie above another if it is made at high pressure or temperature. DFT can also misrank two forms, as r²SCAN puts rutile above anatase, and hcp Co above bcc."], "structure": {"cell": {"a": 7.13}, "sites": [["Y", "4a", 0, 0, 0], ["Cd", "4b", 0.5, 0.5, 0.5], ["Cd", "8c", 0.25, 0.25, 0.25]], "relaxed_in": "r²SCAN", "starting_structure": "a calculated one from the Materials Project"}, "values": {"unscreened_plasma_energy_of_free_electrons_eV": 5.39, "lowest_plasmon_eV": 9.46, "interband_onset_eV": null, "reflectance_percent": {"450 nm": 58, "550 nm": 58, "633 nm": 62, "650 nm": 62}, "permittivity_at_633_nm": {"ε1": -4.2, "ε2": 28}, "dip_in_reflectance": {"wavelength_nm": 570, "reflectance_percent": 57}, "interband_ε2": {"0.5 eV": 7.1, "0.75 eV": 8.1, "1 eV": 10, "1.25 eV": 18, "1.5 eV": 24, "2 eV": 25, "3 eV": 16, "5 eV": 5.4}, "plasmonic_quality_−ε1/ε2_at_633_nm": 0.15, "colour_CIELAB": {"L*": 81, "a*": 0, "b*": 0, "C*": 0}, "sunlight_absorbed_by_an_opaque_piece_percent": 41, "daylight_through_a_10_nm_film_percent": 18, "absorption_of_a_small_sphere_in_water_um2_per_um3": {"400 to 700 nm": 13, "700 to 1350 nm": 5.2}, "mean_interband_ε2_from_800_to_2500_nm": 13}, "ground_state": {"method": "r²SCAN", "program": "dft", "energy_above_hull_meV_per_atom": 22, "magnetic_order": "none"}, "notes_on_the_results": {"notes": ["The mean ε₁ first rises through zero at 1.00 eV, but with an ε₂ of 13 that is too damped to count as a plasmon. The lowest zero that is sharp, or has little loss, is the plasmon at 9.46 eV.", "Up to 8 eV, the mean ε₂ of the transitions between bands has a local peak of 34 at 1.8 eV. It is already over 1 at 0.3 eV, the lowest energy that is looked at, so no onset is given. A clear window, in which it stays under 1 just above the plasmon, is looked for only where the plasmon lies under 5 eV.", "Between 0.5 and 5 eV, a small sphere of it in water absorbs with its most prominent peak at 0.96 eV, where its cross-section for each volume is 8.1 μm² per μm³ and ε is −3.2 + 13i. By 5 eV that cross-section has risen further, to 95. The sphere's plasmon needs ε₁ near −3.5 and a small ε₂.", "The remaining notes are on the crystal's structure and ground state.", "The crystal lies 22 meV per atom above another structure of this formula, a measured one (COD 1524117) in space group Cmcm."]}, "run_times": {"this_property": ["r²SCAN single point with independent-particle optics (4 atoms, 9×9×9 k-mesh, 32 empty bands): 2.0 min on 4 vCPUs (AMD EPYC)."]}}